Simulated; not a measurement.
{"formula": "Ag2Ni2O5", "space_group": "Fmmm", "property": "band gap", "method": {"name": "HSE06, without phonons or spin–orbit coupling", "program": "dft", "known_error": "In our tests HSE06 left no gap in two magnets that are measured to have one of about 1 eV or more."}, "notes": ["The calculation keeps the crystal's symmetry, so it could miss a gap that needs orbitals or charges to order, or atoms to pair.", "The remaining notes are on the crystal's structure and ground state.", "r²SCAN+U can choose the wrong magnetic order, or give one to a crystal that really has none."], "caution": "The crystal's structure or ground state is in some doubt; see the notes after the results.", "structure": {"cell": {"a": 5.429, "b": 6.994, "c": 10.455}, "sites": [["Ag", "8i", 0, 0, 0.2268], ["Ni", "8e", 0.25, 0.25, 0], ["O", "4a", 0, 0, 0], ["O", "16m", 0, 0.2077, 0.3755]], "relaxed_in": "r²SCAN+U (U = 2.4 eV on Ni)", "starting_structure": "a calculated one from the Alexandria database"}, "values": {"band_gap_eV": 0.0, "sizes_of_the_largest_moments_within_atomic_spheres_μB": {"Ni": 0.89, "O": 0.13}}, "ground_state": {"method": "r²SCAN+U", "program": "dft", "energy_above_hull_meV_per_atom": 229, "band_gap_eV": 0.0, "magnetic_order": "antiferromagnetic"}, "notes_on_the_results": {"notes": ["The remaining notes are on the crystal's structure and ground state.", "Against the structure on which the magnetic orders were first compared, the lowest one's relaxation strains the crystal by up to 1.2%.", "The crystal comes out as a metal with its U, which suits insulators: a U favours moments, and an order of charges or orbitals that would open a gap can be missed."]}, "run_times": {"this_property": ["HSE06 single point with band energies, 2 runs (18 atoms, 90 k-points, bands at 15 k-points, spin-polarised): 2.2 to 2.5 min each on 16 vCPUs (AMD EPYC).", "PBEsol+U single point, 6 runs (18 atoms, 3×3×3 k-mesh, spin-polarised): 10 to 15 s each on 4 vCPUs (AMD EPYC), summing to 80 s.", "PBEsol+U search for the lowest filling of the orbitals (18 atoms, 3×3×3 k-mesh, spin-polarised, light settings): 9 s on 4 vCPUs (AMD EPYC).", "Together these used 83 vCPU-minutes."]}}